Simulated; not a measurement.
{"material": "amorphous SiTiO₄ on GaN", "family": "amorphous insulators on GaN and silicon carbide", "design": {"channel": "GaN", "host": "Si", "guest": "Ti", "share": 0.5, "nitrogen": 0}, "what": "one cell of amorphous SiTiO₄", "formula": "Ti18O72Si18", "method": "Quenched from the melt with the learned potential PET-MAD, which also gave the vibrations, and relaxed with its cell in r²SCAN (our DFT code). The gap with vibrations is from one snapshot, so its difference from the gap at rest is noisy. A gap is at Γ. It passes over one filled level for every 20 anions, and up to as many empty ones that are spread over fewer than ten atoms. The optical permittivity is from r²SCAN in VASP.", "check_against_measurements": {"summary": "Barriers for holes were compared with 18 photoemission values from three groups, mostly of simple oxides on GaN. A change of insulator within one group's values was 0.63 eV off, against 1.03 eV for predicting no change, but among the metal oxides alone it was hardly better than predicting no change. Barriers for electrons failed the same check (1.6 eV off, no better than no change), and oxynitrides, the interface's own dipole and the other properties are unchecked.", "properties": {"barrier for holes": {"bar": "missed, with an error in a change of 0.63 eV, where 0.5 was allowed and predicting no change gives 1.03", "least_change_taken_as_resolved": "0.65 eV"}}, "failed": {"barrier for electrons": "an error in a change of 1.63 eV, against a bar of 0.50 and 1.60 for predicting no change"}}, "known_limit": "Against 12 measured cases on GaN and SiC, ten of this method's conduction edges were within about 0.8 eV, as often high as low. MgO's was about 3 eV too low, and that of an oxide of Al and Ti 1.5 eV too high. So a change in the barrier for electrons between insulators was no better than predicting none.", "caveats": ["By our own rule, a cell is partly crystallised if its cations' strongest Bragg peak is over half a perfect crystal's. Glassy ones have 0.15 to 0.4 of it, and some lie between.", "The hybrid's gaps of these glasses can miss those of real films by about 2 eV either way. Silica's is 9.9 eV against a measured 8.9 (Afanas'ev and Stesmans, 2000), and MgO's barriers on GaN are 2.3 eV for holes and 0.1 for electrons, against a measured 1.2 and 2.8 (Supardan and colleagues, 2019)."], "quench_ps": 13.8, "partly_crystallised": false, "density_g_cm3": 2.476, "optical_permittivity_zz": 2.861, "gap_ev": {"r2scan": 4.051, "hse06": 5.19, "dielectric_dependent_pbe0": 7.117, "dielectric_dependent_pbe0_with_vibrations": 6.755}, "cations": {"Si": {"anions_around": 4.0, "median_bond_angstrom": 1.62}, "Ti": {"anions_around": 4.5, "median_bond_angstrom": 1.832}}, "largest_force_left_ev_angstrom": 0.042, "structure_from_learned_potential": {"lattice_angstrom": [[11.881, 0.0, 0.0], [0.0, 11.881, 0.0], [0.0, 0.0, 11.881]], "sites_fractional": [["Ti", 0.2138, 0.2459, 0.1596], ["Si", 0.722, 0.9736, 0.2848], ["Ti", 0.2128, 0.047, 0.0094], ["O", 0.1464, 0.6084, 0.4223], ["Si", 0.888, 0.0205, 0.671], ["O", 0.1074, 0.5796, 0.1799], ["Si", 0.6892, 0.5258, 0.9212], ["O", 0.1822, 0.9146, 0.5043], ["O", 0.5362, 0.5385, 0.2249], ["O", 0.0686, 0.2908, 0.134], ["O", 0.4661, 0.847, 0.9678], ["Ti", 0.3937, 0.3913, 0.5212], ["O", 0.4781, 0.3899, 0.6471], ["O", 0.2391, 0.8937, 0.9686], ["O", 0.8279, 0.8983, 0.6882], ["O", 0.6146, 0.2175, 0.7893], ["O", 0.1486, 0.082, 0.1319], ["O", 0.794, 0.5886, 0.8604], ["Si", 0.5783, 0.6836, 0.491], ["Ti", 0.3284, 0.7715, 0.9456], ["Si", 0.6559, 0.5035, 0.1707], ["Si", 0.5187, 0.2074, 0.3311], ["O", 0.8747, 0.2753, 0.2424], ["O", 0.3449, 0.1197, 0.5655], ["Ti", 0.7335, 0.2303, 0.187], ["O", 0.4331, 0.0909, 0.7751], ["O", 0.5324, 0.0097, 0.5877], ["Si", 0.5923, 0.8723, 0.9116], ["Ti", 0.2639, 0.1949, 0.4573], ["O", 0.0157, 0.9671, 0.3707], ["O", 0.5237, 0.1547, 0.9776], ["O", 0.88, 0.8241, 0.466], ["O", 0.3786, 0.7066, 0.8118], ["O", 0.6563, 0.8657, 0.0332], ["O", 0.6082, 0.7783, 0.8138], ["Ti", 0.0862, 0.4112, 0.6353], ["O", 0.7246, 0.3936, 0.9209], ["Ti", 0.2462, 0.5463, 0.1374], ["O", 0.4931, 0.2131, 0.1948], ["Ti", 0.5348, 0.9537, 0.4447], ["Ti", 0.8329, 0.5419, 0.7191], ["O", 0.1866, 0.5302, 0.6272], ["O", 0.4002, 0.8817, 0.4552], ["O", 0.2875, 0.6494, 0.0244], ["O", 0.2523, 0.2207, 0.3019], ["Ti", 0.5378, 0.8742, 0.1341], ["Ti", 0.6179, 0.331, 0.6841], ["O", 0.641, 0.2547, 0.56], ["O", 0.4845, 0.0815, 0.3734], ["O", 0.5746, 0.5455, 0.8466], ["O", 0.8081, 0.6688, 0.6365], ["Ti", 0.0361, 0.61, 0.3182], ["O", 0.3232, 0.1655, 0.0557], ["O", 0.9034, 0.604, 0.4027], ["O", 0.6804, 0.602, 0.4561], ["O", 0.9375, 0.0787, 0.782], ["O", 0.6531, 0.226, 0.3431], ["O", 0.6113, 0.9947, 0.8555], ["O", 0.0942, 0.2807, 0.7188], ["O", 0.7834, 0.2198, 0.0419], ["O", 0.1304, 0.1279, 0.4712], ["Si", 0.4526, 0.1343, 0.091], ["O", 0.4911, 0.684, 0.388], ["O", 0.6656, 0.3693, 0.1632], ["Si", 0.2981, 0.858, 0.5453], ["Ti", 0.0264, 0.1954, 0.8242], ["Si", 0.4565, 0.6417, 0.2631], ["O", 0.3505, 0.5304, 0.4835], ["O", 0.0092, 0.7598, 0.2898], ["O", 0.667, 0.5651, 0.0492], ["O", 0.5277, 0.6494, 0.6131], ["O", 0.3412, 0.9201, 0.6609], ["O", 0.0232, 0.3765, 0.5028], ["Si", 0.2385, 0.601, 0.5232], ["Ti", 0.7364, 0.1563, 0.4895], ["Si", 0.9621, 0.3615, 0.1728], ["O", 0.7532, 0.5542, 0.2518], ["O", 0.7888, 0.0967, 0.6195], ["O", 0.7151, 0.0738, 0.1959], ["O", 0.2776, 0.7256, 0.5623], ["O", 0.8331, 0.899, 0.2664], ["O", 0.3294, 0.5973, 0.2553], ["O", 0.4537, 0.0032, 0.1283], ["O", 0.4432, 0.2954, 0.4069], ["O", 0.6073, 0.8957, 0.2767], ["O", 0.2544, 0.3271, 0.5354], ["Si", 0.4125, 0.0381, 0.6506], ["Si", 0.0799, 0.0024, 0.4847], ["Si", 0.5481, 0.1162, 0.8486], ["Ti", 0.7846, 0.8032, 0.5784], ["O", 0.7917, 0.4191, 0.4293], ["O", 0.2646, 0.3927, 0.1284], ["O", 0.9721, 0.4848, 0.7049], ["O", 0.9262, 0.2918, 0.8868], ["O", 0.8942, 0.4127, 0.067], ["O", 0.4676, 0.7477, 0.1767], ["Si", 0.7822, 0.5485, 0.3847], ["Si", 0.9369, 0.8592, 0.3452], ["O", 0.9955, 0.0016, 0.5895], ["O", 0.7304, 0.436, 0.6845], ["Si", 0.8312, 0.3286, 0.9754], ["O", 0.704, 0.0138, 0.4171], ["Ti", 0.5164, 0.6641, 0.7662], ["Ti", 0.9165, 0.3405, 0.4019], ["O", 0.6338, 0.8102, 0.5091], ["O", 0.9866, 0.439, 0.2834], ["O", 0.135, 0.1266, 0.9058], ["O", 0.8715, 0.2006, 0.4451]]}, "structure_after_r2scan": {"lattice_angstrom": [[12.048, 0.136, -0.107], [0.136, 11.785, 0.02], [-0.107, 0.02, 11.9]], "sites_fractional": [["Ti", 0.2173, 0.2476, 0.1613], ["Si", 0.7202, 0.9706, 0.2861], ["Ti", 0.2155, 0.0472, 0.0107], ["O", 0.1452, 0.6048, 0.4228], ["Si", 0.8967, 0.0169, 0.6701], ["O", 0.1091, 0.5794, 0.1821], ["Si", 0.6834, 0.5233, 0.921], ["O", 0.188, 0.9249, 0.4922], ["O", 0.5346, 0.5351, 0.2244], ["O", 0.0715, 0.288, 0.135], ["O", 0.463, 0.8444, 0.9685], ["Ti", 0.3957, 0.3909, 0.5167], ["O", 0.4797, 0.3849, 0.6443], ["O", 0.2399, 0.8938, 0.9659], ["O", 0.8374, 0.8955, 0.6898], ["O", 0.613, 0.2131, 0.7877], ["O", 0.1566, 0.0778, 0.1349], ["O", 0.7847, 0.5887, 0.8624], ["Si", 0.5819, 0.6842, 0.4918], ["Ti", 0.3276, 0.7694, 0.945], ["Si", 0.6534, 0.5036, 0.1704], ["Si", 0.5232, 0.2116, 0.3285], ["O", 0.8802, 0.2703, 0.2424], ["O", 0.3427, 0.12, 0.5598], ["Ti", 0.7393, 0.2281, 0.1878], ["O", 0.43, 0.0939, 0.7713], ["O", 0.531, 0.0096, 0.589], ["Si", 0.5865, 0.8678, 0.914], ["Ti", 0.2523, 0.1947, 0.4579], ["O", 0.0082, 0.9691, 0.3714], ["O", 0.5176, 0.159, 0.9742], ["O", 0.8818, 0.822, 0.4685], ["O", 0.3771, 0.7064, 0.8111], ["O", 0.6513, 0.8596, 0.0358], ["O", 0.6039, 0.7733, 0.817], ["Ti", 0.0802, 0.4201, 0.642], ["O", 0.7233, 0.3907, 0.9226], ["Ti", 0.2468, 0.5486, 0.1413], ["O", 0.4933, 0.2163, 0.1926], ["Ti", 0.5353, 0.9548, 0.4462], ["Ti", 0.8264, 0.5421, 0.7231], ["O", 0.1834, 0.534, 0.6296], ["O", 0.4027, 0.8826, 0.4533], ["O", 0.2889, 0.6484, 0.0269], ["O", 0.2577, 0.218, 0.3039], ["Ti", 0.536, 0.872, 0.1355], ["Ti", 0.6185, 0.3281, 0.6826], ["O", 0.6457, 0.2537, 0.5587], ["O", 0.4907, 0.0858, 0.3734], ["O", 0.5699, 0.5404, 0.8445], ["O", 0.8039, 0.6689, 0.6368], ["Ti", 0.0357, 0.6083, 0.3183], ["O", 0.3222, 0.169, 0.0561], ["O", 0.9028, 0.6027, 0.3989], ["O", 0.6849, 0.6034, 0.4572], ["O", 0.9465, 0.0787, 0.7795], ["O", 0.6568, 0.2253, 0.341], ["O", 0.6029, 0.9914, 0.8587], ["O", 0.0955, 0.2867, 0.7223], ["O", 0.7874, 0.2159, 0.0433], ["O", 0.1171, 0.1361, 0.4696], ["Si", 0.4521, 0.138, 0.089], ["O", 0.494, 0.6815, 0.3889], ["O", 0.6703, 0.3685, 0.164], ["Si", 0.2995, 0.8615, 0.539], ["Ti", 0.0276, 0.1987, 0.8242], ["Si", 0.4566, 0.6399, 0.2647], ["O", 0.3497, 0.5338, 0.4896], ["O", 0.0099, 0.7599, 0.2921], ["O", 0.6593, 0.5638, 0.0478], ["O", 0.5308, 0.6504, 0.612], ["O", 0.3416, 0.9212, 0.6565], ["O", 0.0186, 0.3821, 0.5096], ["Si", 0.2361, 0.6024, 0.5254], ["Ti", 0.7409, 0.1561, 0.4868], ["Si", 0.964, 0.3567, 0.1741], ["O", 0.7485, 0.5588, 0.2499], ["O", 0.7971, 0.0934, 0.6155], ["O", 0.7157, 0.072, 0.1967], ["O", 0.2729, 0.7299, 0.5583], ["O", 0.8296, 0.893, 0.2679], ["O", 0.3308, 0.5978, 0.2589], ["O", 0.4556, 0.0057, 0.1259], ["O", 0.4539, 0.3069, 0.4], ["O", 0.6071, 0.8953, 0.2765], ["O", 0.2573, 0.3301, 0.5278], ["Si", 0.4114, 0.0387, 0.6476], ["Si", 0.0779, 0.0057, 0.4818], ["Si", 0.5432, 0.1163, 0.8473], ["Ti", 0.7861, 0.8058, 0.5787], ["O", 0.7926, 0.4178, 0.4227], ["O", 0.2652, 0.3928, 0.1321], ["O", 0.9683, 0.4917, 0.7141], ["O", 0.9231, 0.2919, 0.8858], ["O", 0.894, 0.4092, 0.0684], ["O", 0.4656, 0.7468, 0.1787], ["Si", 0.7825, 0.5501, 0.3819], ["Si", 0.9348, 0.8579, 0.3479], ["O", 0.0032, 0.995, 0.5911], ["O", 0.7288, 0.4346, 0.6862], ["Si", 0.8312, 0.3256, 0.9767], ["O", 0.7059, 0.0112, 0.4182], ["Ti", 0.5128, 0.6626, 0.7647], ["Ti", 0.9188, 0.3399, 0.4032], ["O", 0.6344, 0.8121, 0.5087], ["O", 0.9884, 0.4354, 0.2838], ["O", 0.1353, 0.1336, 0.9114], ["O", 0.8742, 0.2001, 0.4444]]}, "run_times": ["r²SCAN and HSE06 on the channel's crystal in our DFT code (4 atoms): 11 s on 16 vCPUs (Intel Xeon).", "melt, quench and vibrations of the glass with PET-MAD, 6 runs (108 atoms): 1,523 to 1,794 s each on 4 vCPUs (AMD EPYC).", "r²SCAN relaxation of the glass in our DFT code, 6 runs (108 atoms): 120 to 545 s each on 16 vCPUs (AMD EPYC, Intel Xeon).", "levels of the glass in our DFT code, once with HSE06 and twice with dielectric-dependent PBE0, 6 runs (108 atoms): 301 to 599 s each on 16 vCPUs (AMD EPYC, Intel Xeon).", "melt and quench of the insulator on the channel with PET-MAD, 10 runs (291 atoms): 601 to 1,738 s each on 16 vCPUs (AMD EPYC, Intel Xeon).", "r²SCAN relaxation of the stack in our DFT code, 10 runs (381 atoms): 398 to 721 s each on 16 vCPUs (AMD EPYC, Intel Xeon)."]}